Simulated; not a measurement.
{"title": "The resistivity that dilute Al adds to NiSi", "method": "Plane-wave PAW DFT in our DFT code, at 570 eV with a Fermi–Dirac smearing of 0.1 eV. In a small cell of 64 sites, r²SCAN relaxed each defect from one or more shaken starts with no symmetry, and the lowest end was searched for lower electronic and magnetic states in each functional but LAK, which is run without spin, and only where r²SCAN finds no moment. A moment that gains under 0.01 eV is dropped. That form, and up to two within 0.2 eV of it, were then relaxed with their symmetry held in a large cell of 192 sites at the crystal's own lattice, which chose between them. The resistivity is that of a lone defect in the infinite metal, to all orders in the large cell's self-consistent potential (on 3×3×3 k-points), and is averaged over its equivalent sites and orientations. One at.% is one defect for each 100 of the crystal's atoms. PBEsol, RPBE and LAK take the same structure, scaled to their own volume of the crystal. It's the cold, dilute limit, with no phonons, clusters or Kondo effect, and with no spin–orbit coupling unless that is named.", "our tests": "In our r²SCAN tests on about ten symmetric defects in six good metals, a denser mesh or a smearing of 0.04 eV changed the resistivity by at most 2%, and a cell of half the size by at most 4% (or 5% for one very weak scatterer). On 28 impurities' places, about twice as many fresh starts of the same kinds found nothing lower by more than about 0.01 eV, but other kinds of start often did. The functionals' spread is no bound on the error. Where H, B, C, N, O, F, P, S, Cl or Ar stands for a host atom, it was also searched from farther off that site. That found a lower form or pair at about one site in five, as their records say. Other guests had that search only in a few roomy hosts. About 600 of the searched sites also had a wider search in VASP, which led to a still lower form or pair at about 4% of them, so some of the rest probably have one too.", "lab check": "This method passed its lab check on elemental metals. The main method differed from the measured residual resistivities of 67 solutes and vacancies, in 12 elemental metals, by 30% on average, where our limit for passing is 35%. The 6 vacancies were off by a factor of 1.6 on average (5 too high), and the 12 solutes in cobalt by a factor of 1.6 on average (11 too low). The worst was a magnetic solute, too low by a factor of 4.9 in r²SCAN, but within a quarter in three other functionals. The main method differed from 6 less certain values, among them Ru's only two, by a factor of 2.3 on average. We found no measurement for Rh, Ir or a compound.", "host": {"formula": "NiSi", "structure": "MnP type", "space group": "Pnma (62)", "a, b and c in r²SCAN, Å": [5.112, 3.343, 5.573]}, "defects": [{"defect": "Al on the Ni site", "the added resistivity in the dilute limit, in µΩ·cm per at.%, as a mean over directions": {"r²SCAN": 16.9, "PBEsol": 16.2, "RPBE": 16.1, "LAK": 17.4}, "the methods' range, as % of their mean": 8, "that resistivity along each axis, in r²SCAN": {"a": 12.1, "b": 16.0, "c": 22.5}, "that resistivity from the small cell, in r²SCAN": {"relaxed": 17.7, "with the host's atoms left on their sites": 21.6}, "the relaxed defect, in r²SCAN": {"nearest atoms' distances from it, Å (and those of their sites in the perfect crystal)": ["1 Si at 2.42 (2.24)", "2 Si at 2.50 (2.37)", "2 Si at 2.51 (2.34)", "1 Ni at 2.54 (2.63)", "1 Si at 2.54 (2.43)", "2 Ni at 2.62 (2.63)", "1 Ni at 2.66 (2.71)"], "largest move of a host atom, Å": 0.18, "distance from the site's middle, Å": 0.1, "swelling of the crystal at a fixed number of sites, Å³, from the stress": 7.7, "Bader charge, e": 2.12, "host atoms' median Bader charges, e": {"Ni": -0.52, "Si": 0.52}}, "search": {"starts": 1}}, {"defect": "Al on the Si site", "the added resistivity in the dilute limit, in µΩ·cm per at.%, as a mean over directions": {"r²SCAN": 1.74, "PBEsol": 1.69, "RPBE": 1.75, "LAK": 1.77}, "the methods' range, as % of their mean": 5, "that resistivity along each axis, in r²SCAN": {"a": 1.32, "b": 2.07, "c": 1.83}, "that resistivity from the small cell, in r²SCAN": {"relaxed": 1.78, "with the host's atoms left on their sites": 1.68}, "the relaxed defect, in r²SCAN": {"nearest atoms' distances from it, Å (and those of their sites in the perfect crystal)": ["2 Ni at 2.37 (2.25)", "1 Ni at 2.37 (2.33)", "2 Ni at 2.44 (2.37)", "1 Ni at 2.47 (2.45)", "2 Si at 2.68 (2.68)"], "largest move of a host atom, Å": 0.12, "distance from the site's middle, Å": 0.09, "swelling of the crystal at a fixed number of sites, Å³, from the stress": 1.6, "Bader charge, e": 1.99, "host atoms' median Bader charges, e": {"Ni": -0.52, "Si": 0.52}}, "search": {"starts": 1}}], "where it sits": {"about": "Each place's energy over the lowest one's, in eV, with any host atom that it replaces returned to the crystal. Vibrations are left out, and this doesn't say how much dissolves. The energies depend on the host's chemical potentials, and are given at the two outer bounds, where one of its own point defects costs nothing. A compound that forms a second phase first can stop an eV or more short of either. A functional is left out if those defects lack it, or if in it they would form by themselves. A place that is lowest at both bounds is lowest at any composition, and otherwise these don't settle it.", "at the bound that is rich in Ni": {"on the Ni site": {"r²SCAN": 3.72, "PBEsol": 3.67, "RPBE": 3.31}, "on the Si site": {"r²SCAN": 0.0, "PBEsol": 0.0, "RPBE": 0.0}}, "at the bound that is rich in Si": {"on the Ni site": {"r²SCAN": 0.0, "PBEsol": 0.0, "RPBE": 0.0}, "on the Si site": {"r²SCAN": 0.49, "PBEsol": 0.46, "RPBE": 0.43}}, "halfway between those": {"on the Ni site": {"r²SCAN": 1.62, "PBEsol": 1.61, "RPBE": 1.44}, "on the Si site": {"r²SCAN": 0.0, "PBEsol": 0.0, "RPBE": 0.0}}}, "series": ["The resistivity of Al in place of an atom in conductors for wiring", "The resistivity of foreign atoms on the Ni site of NiSi", "The resistivity of foreign atoms on the Si site of NiSi"], "structures, in r²SCAN": {"crystal": {"primitive vectors, Å": [[0.0, -3.3428, 0.0], [-5.1118, 0.0, 0.0], [0.0, 0.0, -5.5733]], "atoms, Å": ["Ni -5.0729 -2.5071 -1.7332", "Ni -2.5949 -0.8357 -4.5198", "Ni -0.039 -0.8357 -3.8401", "Ni -2.517 -2.5071 -1.0535", "Si -4.1978 -2.5071 -5.1098", "Si -3.47 -0.8357 -2.3232", "Si -0.914 -0.8357 -0.4635", "Si -1.6419 -2.5071 -3.2501"], "supercell, in primitive vectors": [[-3, 2, 0], [-3, -2, 0], [3, 0, 2]]}, "Al on the Ni site": {"place in the crystal, Å": [-5.073, -2.507, -1.733], "nearest atoms, from there": ["Al 0.043 0 -0.086", "Si -0.977 1.753 1.371", "Si -0.977 -1.753 1.371", "Si -1.81 0 -1.645", "Si 0.896 0 2.311", "Ni 2.481 0 0.63", "Si 1.708 -1.797 -0.65", "Si 1.708 1.797 -0.65", "Ni -2.514 0 0.64", "Ni -0.065 1.655 -2.108", "Ni -0.065 -1.655 -2.108", "Ni 0.007 -3.325 0.008", "Ni 0.007 3.325 0.008", "Si 0.888 0 -3.395", "Si 3.43 0 -1.537", "Ni -0.086 -1.692 3.512", "Ni -0.086 1.692 3.512", "Si -3.505 1.683 -0.591", "Si -3.505 -1.683 -0.591", "Si -1.673 3.346 -1.507", "Si -1.673 -3.346 -1.507", "Ni 2.477 1.682 2.786", "Ni 2.477 -1.682 2.786", "Ni 2.488 -1.683 -2.81", "Ni 2.488 1.683 -2.81", "Si 0.885 3.357 2.213", "Si 0.885 -3.357 2.213"]}, "Al on the Si site": {"place in the crystal, Å": [-4.198, -2.507, -5.11], "nearest atoms, from there": ["Al -0.001 0 0.093", "Ni 1.717 0 -1.533", "Ni -0.891 0 -2.209", "Ni -0.996 1.775 1.305", "Ni -0.996 -1.775 1.305", "Ni 1.636 -1.732 0.594", "Ni 1.636 1.732 0.594", "Si -1.823 -1.678 -0.92", "Si -1.823 1.678 -0.92", "Si -2.527 0 1.828", "Si 2.538 0 1.816", "Si 0.717 1.656 -2.766", "Si 0.717 -1.656 -2.766", "Si 0.721 -1.684 2.764", "Si 0.721 1.684 2.764", "Si 0.003 -3.34 -0.016", "Si 0.003 3.34 -0.016", "Ni -0.871 0 3.355", "Ni -3.429 0 -1.516", "Si 3.29 1.672 -0.932", "Si 3.29 -1.672 -0.932", "Ni -3.516 1.681 0.593", "Ni -3.516 -1.681 0.593", "Ni 1.686 3.345 -1.523", "Ni 1.686 -3.345 -1.523", "Ni -0.875 3.352 -2.204", "Ni -0.875 -3.352 -2.204"]}}, "run_times": ["r²SCAN relaxation of the perfect crystal in our DFT code (8 atoms): 19 s on 8 vCPUs (AMD EPYC).", "r²SCAN relaxations from several starts, without symmetry, in our DFT code, 2 runs (64 atoms): 318 to 451 s each on 16 vCPUs (AMD EPYC).", "r²SCAN search for lower electronic states in our DFT code, 2 runs (64 atoms): 312 to 334 s each on 16 vCPUs (AMD EPYC).", "PBEsol stresses of the perfect crystal, for its volume, in our DFT code (8 atoms): 35 s on 8 vCPUs (AMD EPYC).", "PBEsol search for lower electronic states in our DFT code, 2 runs (64 atoms): 144 to 207 s each on 16 vCPUs (AMD EPYC, Intel Xeon).", "RPBE stresses of the perfect crystal, for its volume, in our DFT code (8 atoms): 35 s on 8 vCPUs (AMD EPYC).", "RPBE search for lower electronic states in our DFT code, 2 runs (64 atoms): 155 to 210 s each on 16 vCPUs (AMD EPYC).", "r²SCAN relaxation in our DFT code, 2 runs (192 atoms): 179 to 292 s each on 16 vCPUs (AMD EPYC).", "r²SCAN residual resistivity in our DFT code, 6 runs (64 to 192 atoms): 139 to 564 s each on 16 vCPUs (AMD EPYC).", "PBEsol residual resistivity in our DFT code, 2 runs (192 atoms): 282 to 330 s each on 16 vCPUs (AMD EPYC).", "RPBE residual resistivity in our DFT code, 2 runs (192 atoms): 234 to 264 s each on 16 vCPUs (AMD EPYC).", "LAK stresses of the perfect crystal, for its volume, in our DFT code (8 atoms): 39 s on 8 vCPUs (AMD EPYC).", "LAK residual resistivity in our DFT code, 2 runs (192 atoms): 317 to 345 s each on 16 vCPUs (AMD EPYC).", "r²SCAN single point on the perfect supercell in our DFT code, 2 runs (64 to 192 atoms): 13 to 29 s each on 16 vCPUs (AMD EPYC).", "PBEsol single point on the perfect supercell in our DFT code (192 atoms): 24 s on 16 vCPUs (AMD EPYC).", "RPBE single point on the perfect supercell in our DFT code (192 atoms): 25 s on 16 vCPUs (AMD EPYC).", "r²SCAN stresses of the perfect crystal, for its volume, in our DFT code (8 atoms): 59 s on 8 vCPUs (AMD EPYC)."]}